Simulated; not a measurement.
{"kind": "the pinning of a ferroelectric domain wall by a point defect", "material": "GaN", "phase": "wurtzite (P6₃mc), whose non-polar parent has flat hexagonal layers. That phase is assumed, and needn't be the stable one, nor switch in practice", "condition": "on its own relaxed lattice", "wall": "180° wall on (21-30), an IDB* with a kink every 2½ cells, whose step moves those kinks", "defect": "B in place of Ga paired with Sc in place of Ga, neutral", "site": "at (0.333, 0.667, 0) and (−0.667, −0.333, 0) of the non-polar parent's cell", "method": "Plane-wave PAW DFT at 0 K, with no applied field and no zero-point energy, in our DFT code, whose builds are named with the runs below. The main method is r²SCAN+rVV10, on whose forces the structures were relaxed. The periodic cell has 216 sites and two walls, and is 28 Å long. Its vectors are held at the clean cell's, midway through a step. The defect repeats every 8.4 Å along the wall, one to 87 Å², and every energy is for that area. One wall was put at 8 places, 1.0 Å apart. At each, the defect began on its own site, wherever the switching had carried that, and its diffusion wasn't searched. Deep in a domain the defect lies 8.5 Å or more from either wall. Each time DFT relaxed it, the learned potential PET-MAD then relaxed 11 shaken copies, and DFT tried the lowest other forms that it found, and those from the wall's other places, if any. A wall's stated distance leaves out any slide or lean of under a fifth of a step. At its lowest place, the host's moves and any empty site count from a clean cell whose wall lies only about there, which can shift them by 0.1 Å or more. A climbing elastic band joins each place to the next. It began on the clean wall's path, and on another too where PET-MAD found a lower one from other orders of the moving rows. The values in r²SCAN, PBEsol, LDA and HSE06 are single points on the main method's structures, stretched to each one's own lattice, which tend to agree better than separate relaxations would. Our DFT code's energies are on a shifted 2×2×1 k-mesh, at a cutoff of 540 eV (510 in HSE06). Its search for lower electronic states was on for each of those points, which were closed shells, without spin.", "numerical_checks": "For 55 cases in AlN, GaN and ZnO, a cell of 1.5 or 2 times the area, with longer columns, changed 54 bindings by 0.012 eV on average (7% of their mean size, and 0.15 eV at most, though some under 0.04 eV rose by half or more), and one by 0.22 eV, or 46% (GaN's N vacancy with a charge of +3, which took another form in the wider cell). But the barrier through the defect, less the clean wall's, fell in 46 of the 47 that have one, on average by about 100% of its mean size, and in nine enough to change its sign. For three defects in PbTiO₃, at 2.25 times the area, those two changes were 27% and 87%. For six at HfO₂'s Pbca wall, at twice the area, they were 7% and 104%, and for a charged vacancy the second changed sign. At another of HfO₂'s (010) walls three bindings fell by 8 to 38%, most for a charged vacancy that had held the wall partway through a step. So barriers, and such bindings, hold only for the cell that is named. Other walls of fluorites, and the niobates, hadn't been compared so. In 16 cases VASP's bindings on the same structures differed by 4% on average. Three times as many shaken copies changed none of 15 defects in AlN, HfO₂ and PbTiO₃ by over 1 meV, but shakes can miss a lower form altogether. Only fluorites can have had such starts, and the method says if they did. ", "series": ["The 180° wall on (21-30), an IDB* with a kink every 2½ cells, whose step moves those kinks, in GaN, on its own relaxed lattice, with a defect at (0.333, 0.667, 0) and (−0.667, −0.333, 0) of the non-polar parent's cell, in a supercell of 216 sites, changing the defect"], "lab_check": "No measured barrier or binding energy was found, nor any directly measured wall energy, so those are unchecked. The main method met five of six marks on walls' structure and gap, which were set beforehand. At GaN's (10-10) wall one domain's Ga layers lie 7.5 pm along c from the other's N layers, against a measured 8 ± 1 (7% less), and the wall expands by 4.7 pm, against 0 ± 4, which is the miss (1.7% of the planes' spacing; Labat et al., doi:10.1021/acsnano.5b03857). That plane is lower than (11-20), as is seen. The gap there is unchanged within 0.4%, where luminescence suggests a fall of 0.55% (arXiv:1607.04036). That met its mark only barely, so small changes of a gap shouldn't be trusted. In GaN with 31% Sc, the steps between facing columns are 2% larger for the metals, and 15% smaller for N, than those imaged in a film that its authors modelled at that share (arXiv:2312.08645).", "frame": "The wall lies in the xy plane, with the domain A above it and B below, and a step moves it upwards, so that B grows. From the non-polar parent, A's cations are shifted against its anions towards +x, and B's towards −x, and at a 90° wall both towards +z as well. A row is a line of atoms along x.", "meanings": "The binding energy is how far the lowest of the wall's places lies below the defect deep in the domain that it prefers. It's about zero or negative for a defect that repels the wall. The highest climb is the largest rise from any place to a later one as the wall passes, where steps beyond those calculated are taken to have the clean barrier.", "binding_energy_eV": {"r²SCAN+rVV10": 0.33, "r²SCAN": 0.336, "PBEsol": 0.321, "LDA": 0.338, "HSE06": 0.348}, "energy_deep_in_B_less_that_deep_in_A_eV": {"r²SCAN+rVV10": 0.0, "r²SCAN": 0.0, "PBEsol": 0.0, "LDA": 0.0, "HSE06": 0.0}, "clean_wall's_barrier_eV": {"r²SCAN+rVV10": 1.138, "r²SCAN": 1.135, "PBEsol": 1.095, "LDA": 1.146, "HSE06": 1.137}, "highest_climb_to_pass_the_defect_upwards_and_downwards_eV": {"r²SCAN+rVV10": [1.468, 1.468], "r²SCAN": [1.471, 1.471], "PBEsol": [1.416, 1.416], "LDA": [1.484, 1.484], "HSE06": [1.485, 1.485]}, "agreement": "The methods agree on the sign of the defect's binding energy to the wall, and span 8% of the largest value. The methods agree on the sign of the highest climb to pass the defect, in the harder direction, less the clean wall's barrier, and span 8% of the largest value.", "as_the_wall_passes": {"states": ["defect deep in A", "wall 4.0 Å below the pair's middle", "top of band 1", "wall 2.9 Å below the pair's middle", "top of band 2", "wall 1.9 Å below the pair's middle", "top of band 3", "wall 0.9 Å below the pair's middle", "top of band 4", "wall 0.2 Å above the pair's middle", "top of band 5", "wall 1.2 Å above the pair's middle", "top of band 6", "wall 2.3 Å above the pair's middle", "top of band 7", "wall 3.3 Å above the pair's middle", "defect deep in B"], "energies_eV": {"r²SCAN+rVV10": [0.0, 0.003, 1.006, -0.161, 0.942, -0.149, 0.564, -0.32, 0.775, -0.278, 0.794, -0.33, 0.501, -0.297, 0.816, -0.197, 0.0], "r²SCAN": [0.0, 0.003, 1.009, -0.15, 0.951, -0.136, 0.586, -0.304, 0.769, -0.282, 0.783, -0.336, 0.483, -0.303, 0.804, -0.193, 0.0], "PBEsol": [0.0, -0.001, 0.952, -0.154, 0.904, -0.149, 0.541, -0.313, 0.74, -0.268, 0.757, -0.321, 0.61, -0.282, 0.785, -0.198, 0.0], "LDA": [0.0, 0.002, 0.992, -0.174, 0.932, -0.169, 0.546, -0.338, 0.789, -0.268, 0.805, -0.323, 0.669, -0.285, 0.831, -0.204, 0.0], "HSE06": [0.0, 0.002, 1.014, -0.145, 0.96, -0.129, 0.599, -0.296, 0.763, -0.29, 0.775, -0.348, 0.526, -0.314, 0.796, -0.197, 0.0]}}, "in_r²SCAN+rVV10": {"clean_wall_energy_mJ_per_m2": 390, "single_domain": {"lattice_Å": {"a": 3.177, "c": 5.174}, "change_of_polarisation_as_the_wall_passes_by_Berry_phases_µC_per_cm2": 268.4}, "deep_in_A": {"B in place of Ga": {"distances_to_the_nearest_counter_ions_Å": [1.61, 1.64, 1.69, 1.69, 3.26], "Bader_charge": 2.2}, "Sc in place of Ga": {"distances_to_the_nearest_counter_ions_Å": [2.04, 2.06, 2.07, 2.11, 3.11], "Bader_charge": 1.9}, "from_the_first_part_to_the_second_Å": [-0.04, 0.63, -3.07], "furthest_move_of_a_host_atom": "N, by 0.37 Å"}, "deep_in_B": {"B in place of Ga": {"distances_to_the_nearest_counter_ions_Å": [1.61, 1.64, 1.69, 1.69, 3.26], "Bader_charge": 2.2}, "Sc in place of Ga": {"distances_to_the_nearest_counter_ions_Å": [2.04, 2.06, 2.07, 2.11, 3.11], "Bader_charge": 1.9}, "from_the_first_part_to_the_second_Å": [0.04, 0.63, -3.07], "furthest_move_of_a_host_atom": "N, by 0.37 Å"}, "at_the_lowest_of_the_wall's_places": {"B in place of Ga": {"distances_to_the_nearest_counter_ions_Å": [1.62, 1.64, 1.65, 1.66, 3.33], "Bader_charge": 2.22}, "Sc in place of Ga": {"distances_to_the_nearest_counter_ions_Å": [2.04, 2.07, 2.08, 2.08, 3.11], "Bader_charge": 1.9}, "from_the_first_part_to_the_second_Å": [-0.74, 0.6, -3.14], "furthest_move_of_a_host_atom": "N, by 0.40 Å"}}, "from_the_last_filled_level_to_the_first_empty_one_on_the_k-mesh_deep_in_A_deep_in_B_and_at_the_lowest_place_eV": {"r²SCAN+rVV10": [3.39, 3.39, 3.39], "HSE06": [4.22, 4.22, 4.23], "with_the_walls_and_no_defect": {"r²SCAN+rVV10": 3.39, "HSE06": 4.23}}, "structure_in_r²SCAN+rVV10": {"about": "The atoms within 3.9 Å of the first-named part of the defect at the lowest of the wall's places, in Å from it.", "atoms": ["B 0.000 0.000 0.000", "N -0.205 -0.570 -1.501", "N -0.605 -1.004 1.145", "N 1.651 0.057 0.047", "N -0.600 1.530 0.235", "Ga 1.763 -0.577 -1.789", "Ga -0.050 -0.527 2.984", "Ga 2.483 -1.156 1.315", "Ga 2.436 1.790 0.309", "Ga -0.073 -2.891 0.993", "Ga -0.060 2.388 1.939", "Ga -2.578 -1.148 1.240", "Ga -2.604 1.713 0.284", "Ga -0.797 -2.351 -2.073", "Sc -0.736 0.599 -3.140", "Ga -0.716 2.994 -1.144", "N -3.333 0.011 -0.072", "N 1.892 -0.552 3.058", "N 1.901 -2.949 1.003", "N -0.701 1.252 3.377", "N 1.876 2.453 2.019", "N -0.159 -3.623 -0.791", "N -0.117 2.529 -2.895"]}, "run_times": ["r²SCAN+rVV10 relaxation of the unit cell in our DFT code, with starts or steps proposed by the learned potential PET-MAD, and its Berry phases (4 atoms): 25 s on 8 vCPUs (AMD EPYC).", "r²SCAN+rVV10 relaxations and elastic bands of a clean wall in our DFT code, with starts or steps proposed by the learned potential PET-MAD (108 atoms): 1,706 s on 8 vCPUs (AMD EPYC).", "r²SCAN+rVV10 single points in our DFT code, with a search for lower electronic states (108 atoms): 219 s on 8 vCPUs (AMD EPYC).", "r²SCAN+rVV10 relaxations and elastic bands of the clean wall in the defect's cell, in our DFT code, with starts or steps proposed by the learned potential PET-MAD (216 atoms): 3,558 s on 32 vCPUs (AMD EPYC).", "r²SCAN+rVV10 relaxations of the defect with the wall at one place, in our DFT code, with starts or steps proposed by the learned potential PET-MAD, 10 runs (216 atoms): 200 to 589 s each on 16 vCPUs (AMD EPYC, Intel Xeon).", "r²SCAN+rVV10 relaxations in our DFT code, where the defect's forms at the wall's places differed, from each other's (216 atoms): 230 s on 16 vCPUs (Intel Xeon).", "r²SCAN+rVV10 elastic bands of one step of the wall, in our DFT code, with starts or steps proposed by the learned potential PET-MAD, 7 runs (216 atoms): 1,473 to 6,835 s each on 16 vCPUs (AMD EPYC, Intel Xeon).", "r²SCAN+rVV10 single points in our DFT code, with a search for lower electronic states, 2 runs (216 atoms): 608 to 4,265 s each on 16 vCPUs (AMD EPYC, Intel Xeon 6975P-C).", "r²SCAN relaxation of the unit cell in our DFT code, with starts or steps proposed by the learned potential PET-MAD, and its Berry phases (4 atoms): 25 s on 8 vCPUs (AMD EPYC).", "r²SCAN single points in our DFT code, with a search for lower electronic states, 2 runs (216 atoms): 405 to 2,583 s each on 16 vCPUs (AMD EPYC).", "PBEsol relaxation of the unit cell in our DFT code, with starts or steps proposed by the learned potential PET-MAD, and its Berry phases (4 atoms): 22 s on 8 vCPUs (AMD EPYC).", "PBEsol single points in our DFT code, with a search for lower electronic states, 2 runs (216 atoms): 394 to 861 s each on 16 vCPUs (AMD EPYC).", "LDA relaxation of the unit cell in our DFT code, with starts or steps proposed by the learned potential PET-MAD, and its Berry phases (4 atoms): 28 s on 8 vCPUs (AMD EPYC).", "LDA single points in our DFT code, with a search for lower electronic states, 2 runs (216 atoms): 319 to 1,325 s each on 16 vCPUs (AMD EPYC, Intel Xeon).", "HSE06 relaxation of the unit cell in our DFT code, with starts or steps proposed by the learned potential PET-MAD (4 atoms): 28 s on 8 vCPUs (AMD EPYC).", "HSE06 single points in our DFT code, with a search for lower electronic states (216 atoms): 190 s on one H200.", "HSE06 single points in our DFT code, with a search for lower electronic states (216 atoms): 391 s on one H100."]}